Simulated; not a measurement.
{"formula": "Sr2ScIrO6", "space_group": "C2/m", "property": "Mössbauer parameters", "of": {"nucleus": "193Ir"}, "method": {"name": "r²SCAN", "program": "dft", "known_error": "These runs use the DFT code's usual PAW data, as the ground state did."}, "notes": ["The hyperfine field rests on the calculated magnetic order, leaves out its orbital and dipolar parts, which can be as large, and isn't given as a value. It has hardly been tested at this nucleus, and may be several times off.", "Spin–orbit coupling is left out, which can move the gradients at and beside Ir. In our tests it moved some heavy elements' by next to nothing, and Bi's in Bi₂Se₃ by over half.", "The gradients are those of the magnetic state, whose order, uneven filling of the orbitals or slight distortion can give a site a gradient or an asymmetry that the structure's symmetry forbids.", "The gradient at Ir depends on how its open d shell is filled, which spin–orbit coupling, left out here, can change. In our tests on four salts of Fe with nearly degenerate d orbitals, the splittings were mostly 1.6 to 3 times too large.", "The remaining notes are on the crystal's structure and ground state.", "Without a U, r²SCAN can turn an insulating oxide or halide with moments into a metal.", "The magnetic orders were compared without spin–orbit coupling, which is strong on Ir, and can change which is lowest.", "r²SCAN can give a metal moments that are too large, or that the real one lacks, and can choose the wrong order."], "caution": "The crystal's structure or ground state is in some doubt; see the notes after the results.", "values": {"sites": {"Ir": {"isomer_shift_mm_per_s": -0.03, "quadrupole_splitting_mm_per_s": -0.25, "Vzz_1e21_V_per_m2": -1.5, "asymmetry": 0.62, "Vzz_axis": "along b", "contact_hyperfine_field_T": null}}}, "structure": {"cell": {"a": 9.757, "b": 5.629, "c": 5.68, "beta": 125.43}, "sites": [["Sr", "4i", 0.2491, 0, 0.746], ["Sc", "2a", 0, 0, 0], ["Ir", "2d", 0, 0.5, 0.5], ["O", "4i", 0.2573, 0, 0.2042], ["O", "8j", 0.0279, 0.2563, 0.2854]], "relaxed_in": "r²SCAN", "starting_structure": "a calculated one from the Materials Project"}, "ground_state": {"method": "r²SCAN", "program": "dft", "energy_above_hull_meV_per_atom": 0, "magnetic_order": "ferromagnetic"}, "notes_on_the_results": {"notes": ["The parameters are for atoms at rest. Velocities are for the γ ray of 73 keV. The splitting has the sign of eQVzz, for the ground level's tabulated quadrupole moment Q of +751 mb (Stone, IAEA, INDC(NDS)-0833, 2021).", "At Ir, a coarser mesh of k-points changes the quadrupole splitting by 0.03 mm/s.", "At Ir the calculation gives a contact hyperfine field of −57.9 T, counted as positive along the crystal's net spin moment.", "By Löwdin's projections in the DFT code, Ir's d orbitals hold 6.75 electrons, and dxy + dx²−y² − (dxz + dyz)/2 − dz² is −0.04, with z along the axis of Vzz. These counts move charge from anions to cations, so they compare only between sites with like neighbours, and to about 0.03 electron. A positive imbalance makes Vzz more positive, but uneven p orbitals, which aren't counted, often outweigh it.", "The isomer shift is against Ir metal, from the density at the nucleus by a straight line that is fitted to the measured shifts of 7 sites. So few sites make the known error itself unsure, and five of them are complex ions, which we calculated in salts of our own choice.", "The remaining notes are on the crystal's structure and ground state.", "By the formula's charges, its Ir has four 5d electrons, and in an octahedron spin–orbit coupling usually leaves such an ion with no moment (J = 0). So the real crystal may well have no moments on Ir, and no order of them. In our tests K₂OsBr₆ and Ba₂YIrO₆ kept their moments even with the coupling, though both are really non-magnetic (Warzanowski et al., doi:10.1103/PhysRevB.108.125120, 2023; and Hammerath et al., arXiv:1707.06027, 2017)."]}, "run_times": {"this_property": ["r²SCAN single point with electric field gradients (10 atoms, 15×15×15 k-mesh, spin-polarised): 2.9 min on 16 vCPUs (Intel Xeon).", "r²SCAN single point with electric field gradients on a coarser k-mesh as a check (10 atoms, 1,584 k-points, spin-polarised): 87 s on 16 vCPUs (Intel Xeon).", "r²SCAN single point (10 atoms, 900 k-points, spin-polarised): 62 s on 16 vCPUs (AMD EPYC).", "Together these used 86 vCPU-minutes."]}}